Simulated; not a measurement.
{"formula": "BaS2F10", "space_group": "C2/c", "property": "lattice thermal conductivity", "of": {"temperature_K": 600}, "method": {"name": "the phonons' Boltzmann equation by relaxation times, with three-phonon and isotope scattering, and wave-like tunnelling between branches, on forces from r²SCAN+rVV10", "program": "The DFT code and phono3py 4.13, with our own scripts for the force constants", "known_error": "In our tests near 300 K, some in PBEsol, crystals that were too anharmonic for this method or had imaginary modes came out at 0.3 to 4 times the measured value."}, "notes": ["The crystal is taken as perfectly ordered, and any mixing of its elements on one kind of site, as in a solid solution, would usually lower the conductivity, and greatly if their masses differ widely.", "An element's sites are numbered in the order in which the structure lists them.", "Wavevectors q are in the reciprocal axes of the conventional cell.", "The remaining notes are on the crystal's structure and ground state.", "The gap of a halide in r²SCAN+rVV10 is typically 25 to 35% too narrow, by our tests."], "caution": "Some of these results are doubtful; see the notes after them.", "values": {"conductivity_W_per_m_K": null}, "structure": {"cell": {"a": 16.582, "b": 4.503, "c": 10.429, "beta": 108.05}, "sites": [["Ba", "4e", 0, 0.0813, 0.25], ["S", "8f", 0.1506, 0.4371, 0.5455], ["F", "8f", 0.064, 0.2698, 0.5421], ["F", "8f", 0.0707, 0.4088, 0.8663], ["F", "8f", 0.1154, 0.2915, 0.137], ["F", "8f", 0.1665, 0.1372, 0.4548], ["F", "8f", 0.1998, 0.2743, 0.6832]], "relaxed_in": "r²SCAN+rVV10", "starting_structure": "a guess, made by putting other elements into another crystal's structure, and relaxing or resizing it with learned potentials"}, "ground_state": {"method": "r²SCAN+rVV10", "program": "dft", "energy_above_hull_meV_per_atom": 84, "magnetic_order": "none"}, "notes_on_the_results": {"notes": ["The conductivity isn't settled, since the fitted force constants give imaginary phonons, among them a long sound wave of 3i cm⁻¹ at q = (0, 1/9, 0) (in the Brillouin zone of C2/c), moving the atoms mostly along a, with 49% of its kinetic energy on F (11% on F5 and 10% on F3), 35% on Ba and 16% on S, which may be the fit's error or a real instability.", "With the imaginary modes simply left out, phono3py gives 0.70 W/(m K) at 600 K, as a mean over directions, with principal values from 0.51 to 0.84. That is by relaxation times and tunnelling, and without four-phonon scattering. It may be far off, and counts as no value. In our test in DFT, five real crystals with modes of up to 110i cm⁻¹ came out at 0.3 to 1.9 times their measured conductivities.", "In its harmonic spectrum, by frozen waves, a mode at Γ or on the zone's boundary is too soft, beside the calculation's noise, to be sure of its frequency or that it's real.", "The remaining notes are on the crystal's structure and ground state.", "The crystal's relaxation moved far from the starting structure."]}, "run_times": {"this_property": ["Drawing of randomly displaced supercells: 2 s on 4 vCPUs (AMD EPYC).", "r²SCAN+rVV10 single point, 74 runs: from 6 s (78 atoms, 3 k-points) to 51 s (130 atoms, 8 k-points) on 16 vCPUs (Intel Xeon), summing to 23 min.", "r²SCAN DFPT permittivity and Born charges with their ground state (26 atoms, 25 k-points, further k-points of its own for the field's response): 17 s on 16 vCPUs (Intel Xeon).", "phono3py, harmonic phonons, after a fit of force constants to given forces (26 atoms, 270 q-points): 3.8 min on 16 vCPUs (AMD EPYC).", "phono3py, phonon Boltzmann transport by relaxation times with three-phonon scattering, after a fit of force constants to given forces (26 atoms, 270 q-points): 7.4 min on 16 vCPUs (Intel Xeon).", "Together these used 9.3 vCPU-hours."]}}